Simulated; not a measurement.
{"formula": "K2Mg2AsP", "space_group": "P4mm", "property": "point defect", "of": {"defect": "K on Mg's site"}, "method": {"name": "r²SCAN+rVV10 supercell at one k-point, searched from several starting structures in PBEsol, corrected for its size, and set against HSE06's band edges", "program": "VASP 6.6.1, with our DFT code for the band edges and the permittivity, and pydefect 0.10.1 for the correction", "known_error": "This sort of defect wasn't checked systematically, but donors' levels deeper than 0.1 eV were 0.4 eV from measured ones on average, and anion vacancies' 0.6 eV, and localised holes were up to 0.8 eV too deep; formation energies were 0.5 eV off for Schottky and Frenkel pairs, nearly all in halides, and a like calculation of neutral oxygen vacancies was 0.8 eV off."}, "notes": ["Charges from +1 to −1 were calculated, in a supercell of 48 atoms whose images lie 11.8 Å apart. There, at one mean-value k-point, away from Γ, VASP relaxed ten defect structures with PBEsol, and then, with r²SCAN+rVV10, the best at each charge that the defect held. A relaxation stops, often at its first step in the second functional, once it is predicted to gain under 4 meV more in the first or 8 meV in the second, and that gain is counted. One that runs out of steps may have up to 50 meV left. The size correction (after Kumagai and Oba) uses a static permittivity of 8.2 to 11.2 by axis.", "Only the nearest neighbours are listed, so longer bonds may be left out.", "The remaining notes are on the crystal's structure and ground state.", "The gap in r²SCAN+rVV10 is typically 20 to 30% too narrow, by our tests."], "caution": "Some of these results are doubtful; see the notes after them.", "structure": {"cell": {"a": 4.481, "c": 7.607}, "sites": [["K", "1a", 0, 0, 0], ["K", "1b", 0.5, 0.5, 0.2791], ["Mg", "2c", 0.5, 0, 0.645], ["As", "1a", 0, 0, 0.4495], ["P", "1b", 0.5, 0.5, 0.8278]], "relaxed_in": "r²SCAN+rVV10", "starting_structure": "a calculated one from the Open Quantum Materials Database"}, "values": {"host_band_gap_eV": 2.27, "stable_charges": [0, -1], "further_charges_may_be_stable": true, "transition_levels": [{"charges": "0/-1", "above_valence_band_eV": 0.47, "below_conduction_band_eV": 1.8, "kind": "hole localised at the defect"}], "formation_energy_with_fermi_level_at_valence_band_top_eV": {"0": 2.11, "-1": 2.58}, "formation_energy_with_fermi_level_in_mid_gap_eV": 1.45, "growth_for_these_energies": {"favours_the_defect": "most", "chemical_potentials_from_elements_at_0_K_eV": {"K": -0.3, "Mg": -1.28}, "in_equilibrium_with": ["solid KMgAs from the Materials Project", "solid KMgP from the Materials Project", "solid K₃As from the Materials Project", "solid K₅As₂P₂ (structure by analogy)"]}, "opposite_growth": {"chemical_potentials_from_elements_at_0_K_eV": {"K": -0.42, "Mg": 0.0}, "in_equilibrium_with": ["elemental Mg", "solid KMgP from the Materials Project", "solid Mg₃P₂ from the Materials Project"], "adds_to_formation_energy_eV": 1.4}, "unpaired_electrons": {"0": 1, "-1": 0}}, "ground_state": {"method": "r²SCAN+rVV10", "program": "our DFT code", "energy_above_hull_meV_per_atom": 2, "magnetic_order": "none"}, "notes_on_the_results": {"notes": ["Aligned by the mean electrostatic potential, HSE06's valence-band top lies 0.25 eV below r²SCAN+rVV10's, and its conduction-band bottom level with r²SCAN+rVV10's, whose gap is 2.03 eV with the supercell's settings. Unless it is said below, a deep level stays put while those edges move, so its depth changes by that edge's shift.", "At the level (0/−1) the hole is localised on a single As (one with 6 K and 3 Mg neighbours). Its energy is taken from the orbital that it empties, in the distorted cell with that orbital filled, since r²SCAN would spread it out, and moves with the valence-band top from r²SCAN to HSE06. In our tests holes that spread this far over their neighbours came out 0.2 to 0.3 eV too deep in a cell of the usual size. It isn't known whether the defect can turn positive, since no starting structure put a second hole into the first one's distortion.", "At a charge of −1, it has 2 P at 2.90 Å, 2 As at 2.96 Å, 4 Mg at 3.20 Å and 2 K at 3.46 Å, where Mg had 2 P at 2.64 Å, 2 As at 2.69 Å, 4 Mg at 3.17 Å and 2 K at 3.51 Å. At a charge of 0 the defect has the localised hole. 39% of its orbital is on one As, with 15% on another As and 14% on one K nearby. The first As's 3 bonds to Mg, of 2.59 to 2.79 Å, lengthen by between 0.03 and 0.11 Å, and its 6 bonds to K, of 2.96 to 3.51 Å, change by between −0.04 and +0.12 Å.", "These energies put the crystal 2 meV per atom above its competing phases of other formulas, which is within the functional's error, so it is taken as level with them, which narrows the chemical potentials' range or fixes them.", "The following capture's numbers are only for information, and aren't settled, since the carrier is loosely trapped, and in GaN such a one's emission came out 0.8 eV too low. At a charge of 0 the defect can capture an electron from the conduction-band bottom, which frees 1.80 eV. The atoms then move, by 2.4 amu^½ Å in mass-weighted distance, and give 0.32 eV to phonons, so the emission peaks at 1.49 eV. Of that relaxation, 0.12 eV is the correction for the cell's size, mostly for the ions' polarisation beyond it. The motion and its forces are only those within the cell. By the forces that set off that motion, the phonons' mean energy is 26 meV, and so the Huang–Rhys factor is 12. That makes the band 0.22 eV wide at half its height in the cold, and 0.31 eV at 300 K. The two states' parabolas cross 1.7 eV up, which is the classical barrier to capture without light. Any error in HSE06's gap passes into these energies.", "With the Fermi level at the valence-band top, the formation energy is 4.00 eV at a charge of +1. By these runs that charge is never stable, and in a larger cell the defect may not keep it."]}, "run_times": {"this_property": ["Our DFT code, r²SCAN single point, 2 runs (6 atoms): 7 s (75 k-points) and 12 s (294 k-points) on 4 vCPUs (Intel Xeon).", "Our DFT code, r²SCAN single point with band energies, 3 runs (6 atoms): from 5 s (128 k-points, bands at 4 k-points) to 18 s (75 k-points, bands at 64 k-points) on 4 vCPUs, summing to 29 s.", "Our DFT code, HSE06 single point with band energies (6 atoms, 75 k-points, bands at 2 k-points): 14 s on 16 vCPUs (AMD EPYC).", "Our DFT code, r²SCAN DFPT Γ-point phonons, permittivity and Born charges with their ground state (6 atoms, 100 k-points, further k-points of its own for the field's response): 39 s on 4 vCPUs (AMD EPYC).", "pydefect, finite-size charge corrections, 13 runs: 2 to 3 s each on 4 vCPUs (AMD EPYC), summing to 29 s.", "Its runs, timed or not, include those on the perfect crystal, and any on an element, but not those behind its hull of competing phases."]}}